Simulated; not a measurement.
{"material": "amorphous Hf₅₂Si₃₂Sr₁₆ oxide", "family": "amorphous high-κ oxides", "design": {"base": "Hf", "second": "Si", "second_percent": 32, "third": "Sr", "third_percent": 16, "fourth": null, "fourth_percent": 0, "nitrogen": 0}, "nominal_atomic_percent": {"Hf": 18.31, "O": 64.79, "Si": 11.27, "Sr": 5.63}, "method": "One cell of this glass, which learned potentials quenched from the melt and DFT then relaxed. One cell's values scatter about the glass's. Springs kept the hot anions from pairing. So fast a quench leaves more disorder than a real glass has, and the composition may really crystallise or unmix. VASP then calculated the cells in r²SCAN+rVV10 at one k-point, without spin. A cell counts as relaxed if no force is over 0.15 eV/Å. A learned potential proposes how the ions follow a strain or a field, and directions in which it slides are pinned. That can leave one cell's modulus a fifth too high. The moduli are Voigt's averages, an upper bound. Neighbours are counted within 1.32 times the cation's usual distance to its three nearest anions, and their means are over the cations. The mean bond length averages each kind of bond's median. The formation energy is from the elements' crystals and molecules, whose runs had their own cutoff and k-meshes, with no correction. The electrons' responses are plain r²SCAN's. The spectrum is of independent electrons on a finer mesh, with the empty bands raised by HSE06's shift. Tauc's line is fitted where α is 30,000 to 200,000 per cm, and no gap is given where it ends well below the cells' lowest transitions. The index is at 633 nm, from ε∞ in a finite field, with that spectrum's dispersion.", "check_against_measurements": {"summary": "Against measurements on dense films and bulk glasses of oxides and oxynitrides, this method's mean error, and its root-mean-square error in a change, were: density 1% low and 5% (45 cases); Young's modulus 18% low and 21% (29 cases); index 1% high and 3% (34 cases); dielectric constant κ 3% low and 37% (76 cases); Tauc gap 13% low and 23% (31 cases, and 1 with no value). Over amorphous materials of all sorts, they were 1% high and 2% for 50 bond lengths, and 1% high and 13% for 53 coordination numbers. No formation energy or thermal conductivity was compared.", "properties": {"density": {"bar": "met", "least_change_taken_as_resolved": "12%"}, "Young's modulus": {"bar": "missed, with an error in a change of 21% (23% among films), against a bar of 11% and 64% for predicting no change", "least_change_taken_as_resolved": "26%"}, "refractive index": {"bar": "missed, with an error in a change of 4.1% among films, against a bar of 3.5% and 19% for predicting no change", "least_change_taken_as_resolved": "7%"}, "dielectric constant κ": {"bar": "missed, with an error in a change of 37% (45% among films), against a bar of 15% and 90% for predicting no change", "least_change_taken_as_resolved": "57%"}, "Tauc gap": {"bar": "missed, with an error in a change of 23%, against a bar of 9% and 39% for predicting no change", "least_change_taken_as_resolved": "26%"}, "mean bond length": {"bar": "missed, with an error in a change of 2.7% among films, against a bar of 2% and 22% for predicting no change", "least_change_taken_as_resolved": "4%"}, "mean coordination number": {"bar": "missed, with an error in a change of 13% (15% among films), against a bar of 10% and 69% for predicting no change", "least_change_taken_as_resolved": "17%"}}}, "atoms_in_the_cell": {"Hf": 18, "O": 64, "Si": 11, "Sr": 6}, "density_g_per_cm3": 6.207, "youngs_modulus_gpa": 94.71, "mean_coordination": 5.6, "mean_bond_length_angstrom": 2.108, "formation_energy_ev_per_atom": -3.447, "static_dielectric_constant": 11.316, "refractive_index": 1.823, "tauc_gap_ev": 6.174, "bulk_modulus_gpa": 69.556, "shear_modulus_gpa": 37.198, "electronic_dielectric_constant": 3.251, "hse06_gap_between_levels_at_gamma_ev": 5.874, "failures": [], "structure_from_the_learned_potential": {"cubic_cell_side_angstrom": 11.126, "positions_angstrom": {"Hf": [[8.889, 2.605, 1.435], [4.226, 7.836, 5.646], [5.435, 2.606, 3.385], [1.535, 5.165, 4.498], [9.469, 9.937, 0.774], [9.118, 9.177, 8.87], [4.642, 10.39, 2.311], [8.911, 1.416, 8.913], [1.176, 0.387, 2.555], [0.644, 2.7, 9.971], [6.057, 9.98, 8.048], [0.95, 10.882, 8.81], [6.726, 7.802, 2.729], [1.425, 5.994, 0.812], [6.204, 8.168, 10.642], [3.447, 8.012, 9.032], [9.233, 6.568, 0.482], [0.623, 7.766, 6.746]], "O": [[4.147, 3.292, 1.767], [10.432, 1.538, 2.932], [3.348, 9.721, 5.564], [8.186, 2.026, 7.148], [10.946, 6.463, 8.068], [10.766, 9.242, 7.773], [8.394, 8.726, 5.541], [2.349, 4.606, 6.129], [2.086, 4.005, 0.098], [6.155, 10.201, 6.024], [4.604, 5.828, 6.286], [1.713, 0.375, 4.437], [10.928, 5.536, 10.622], [4.873, 6.792, 10.029], [8.25, 6.802, 3.778], [7.193, 6.808, 0.868], [0.383, 3.532, 4.621], [8.718, 8.442, 1.827], [8.192, 6.134, 6.431], [4.389, 8.564, 3.451], [4.721, 0.813, 3.561], [10.212, 2.186, 11.086], [7.492, 9.998, 10.801], [9.702, 8.253, 10.598], [11.028, 10.087, 1.944], [9.147, 2.73, 4.957], [10.069, 10.718, 9.936], [0.906, 4.222, 8.673], [1.737, 2.099, 1.783], [5.167, 6.327, 2.582], [1.703, 11.096, 6.994], [1.941, 6.536, 9.862], [9.073, 3.526, 9.027], [6.199, 7.49, 5.006], [10.871, 1.593, 8.461], [4.867, 9.377, 9.73], [8.331, 0.481, 1.378], [8.461, 4.372, 0.406], [2.512, 7.56, 7.132], [0.198, 6.444, 5.235], [2.838, 7.21, 1.53], [8.043, 10.746, 8.207], [6.898, 9.722, 3.524], [4.887, 8.276, 7.492], [8.406, 6.029, 9.698], [2.052, 9.363, 9.378], [6.965, 2.921, 2.158], [6.536, 4.152, 9.674], [10.941, 6.64, 1.735], [1.956, 4.716, 2.455], [8.361, 0.205, 5.119], [5.141, 0.519, 8.19], [7.4, 1.528, 10.367], [6.56, 2.161, 5.037], [7.263, 8.297, 8.812], [4.387, 3.343, 7.355], [4.263, 3.629, 4.696], [1.928, 1.234, 9.827], [0.77, 9.18, 5.261], [9.736, 3.909, 2.669], [2.78, 10.545, 1.885], [5.585, 0.445, 0.883], [5.64, 8.868, 1.297], [2.976, 6.689, 4.177]], "Si": [[0.648, 5.718, 9.224], [7.786, 7.155, 5.296], [7.416, 10.008, 5.036], [3.798, 7.161, 2.819], [8.007, 1.733, 5.579], [3.968, 4.338, 6.174], [10.292, 2.898, 3.8], [2.558, 3.428, 1.577], [8.11, 4.451, 9.917], [7.065, 0.336, 0.301], [1.86, 10.349, 5.56]], "Sr": [[9.944, 4.363, 6.836], [5.825, 4.829, 0.794], [4.767, 2.307, 9.518], [4.319, 1.086, 6.064], [10.399, 8.169, 3.557], [6.299, 5.99, 7.995]]}}, "structure_relaxed_by_dft": {"cubic_cell_side_angstrom": 11.071, "positions_angstrom": {"Hf": [[8.826, 2.566, 1.428], [4.219, 7.811, 5.62], [5.387, 2.663, 3.405], [1.549, 5.114, 4.481], [9.425, 9.871, 0.764], [9.088, 9.088, 8.814], [4.683, 10.342, 2.352], [8.898, 1.397, 8.892], [1.171, 0.376, 2.54], [0.649, 2.676, 9.941], [6.044, 9.944, 8.019], [0.945, 10.81, 8.774], [6.687, 7.74, 2.722], [1.427, 5.973, 0.8], [6.195, 8.099, 10.588], [3.437, 7.978, 9.005], [9.184, 6.499, 0.503], [0.624, 7.714, 6.689]], "O": [[4.112, 3.242, 1.756], [10.35, 1.514, 2.902], [3.344, 9.686, 5.465], [8.183, 2.018, 7.12], [10.877, 6.453, 8.043], [10.741, 9.201, 7.723], [8.369, 8.724, 5.455], [2.263, 4.662, 6.197], [2.116, 3.999, 0.054], [6.119, 10.156, 5.993], [4.559, 5.81, 6.272], [1.682, 0.432, 4.43], [10.87, 5.469, 10.578], [4.843, 6.729, 9.985], [8.232, 6.739, 3.752], [7.148, 6.745, 0.873], [0.43, 3.458, 4.583], [8.651, 8.4, 1.83], [8.225, 6.149, 6.431], [4.427, 8.482, 3.434], [4.749, 0.85, 3.577], [10.117, 2.123, 10.988], [7.456, 9.934, 10.725], [9.647, 8.186, 10.557], [10.992, 10.015, 1.926], [9.087, 2.782, 4.905], [10.038, 10.638, 9.885], [0.892, 4.186, 8.616], [1.669, 2.077, 1.672], [5.145, 6.236, 2.58], [1.747, 11.02, 6.976], [1.931, 6.497, 9.807], [9.067, 3.511, 8.978], [6.194, 7.439, 4.999], [10.852, 1.574, 8.409], [4.855, 9.321, 9.701], [8.277, 0.453, 1.386], [8.406, 4.333, 0.395], [2.503, 7.561, 7.101], [0.194, 6.388, 5.186], [2.849, 7.179, 1.5], [8.032, 10.679, 8.165], [6.803, 9.703, 3.477], [4.871, 8.257, 7.462], [8.352, 6.006, 9.651], [2.036, 9.308, 9.402], [6.92, 2.909, 2.164], [6.499, 4.111, 9.584], [10.896, 6.63, 1.723], [1.935, 4.677, 2.423], [8.268, 0.28, 5.024], [5.101, 0.524, 8.164], [7.367, 1.53, 10.332], [6.49, 2.291, 5.078], [7.228, 8.24, 8.751], [4.308, 3.32, 7.341], [4.084, 3.652, 4.676], [1.94, 1.215, 9.798], [0.765, 9.143, 5.219], [9.731, 3.905, 2.61], [2.8, 10.48, 1.966], [5.536, 0.428, 0.869], [5.623, 8.808, 1.29], [2.944, 6.66, 4.155]], "Si": [[0.639, 5.678, 9.175], [7.788, 7.127, 5.268], [7.365, 9.999, 4.977], [3.789, 7.099, 2.803], [7.948, 1.796, 5.55], [3.876, 4.339, 6.188], [10.251, 2.889, 3.76], [2.528, 3.398, 1.537], [8.069, 4.418, 9.846], [7.021, 0.323, 0.298], [1.854, 10.313, 5.517]], "Sr": [[9.972, 4.308, 6.8], [5.761, 4.793, 0.739], [4.657, 2.274, 9.517], [4.253, 1.097, 6.054], [10.355, 8.128, 3.537], [6.283, 5.963, 7.934]]}}, "run_times": ["melt and quench on the learned potential PET-MAD-S 1.6 (with VASP's single points, to correct its pressure), 6 runs (97 to 99 atoms): 8,129 to 9,048 s each on 4 vCPUs (AMD EPYC).", "r²SCAN+rVV10 relaxation in VASP, 6 runs (97 to 99 atoms): 225 to 563 s each on 16 vCPUs (AMD EPYC, Intel Xeon).", "r²SCAN response to a field in VASP, 4 runs (97 to 99 atoms): 673 to 2,164 s each on 16 vCPUs (AMD EPYC, Intel Xeon).", "r²SCAN+rVV10 force constants in VASP, 4 runs (97 to 99 atoms): 729 to 1,320 s each on 16 vCPUs (AMD EPYC).", "r²SCAN+rVV10 elastic constants in VASP, 6 runs (97 to 99 atoms): 710 to 2,365 s each on 16 vCPUs (AMD EPYC, Intel Xeon).", "HSE06 levels in VASP, 4 runs (97 to 99 atoms): 121 to 251 s each on 16 vCPUs (AMD EPYC, Intel Xeon).", "r²SCAN optical spectrum in VASP, 4 runs (97 to 99 atoms): 687 to 1,044 s each on 16 vCPUs (AMD EPYC)."]}